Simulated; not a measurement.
{"formula": "Sc6C2O", "space_group": "Pnnm", "property": "relaxed structure and formation energy", "method": {"name": "r²SCAN", "program": "dft", "known_error": "On alloys and other crystals with few anions or none in our tests, it missed measured formation enthalpies by 0.05 eV per atom and volumes by 1.5% on average. Its competing phases and elements may have used any of our builds. Put on one zero, their energies agreed within 0.13 meV per atom in nine of ten, but about one magnetic run in fifty ended in another state."}, "notes": ["A learned potential took the relaxation's first steps, and DFT finished it. No distortion of lower symmetry was looked for, except any that an order of spins or orbitals brings, so the crystal may be unstable against one.", "The hull is built from a list of measured and predicted phases of these elements, in the same method. Most of those were relaxed by a learned potential and then loosely by DFT, which in a few left the potential's cell as it was.", "In our tests the cohesive energies of 22 transition metals missed by 0.4 eV per atom on average, and a compound carries its elements' errors in proportion.", "The states at the Fermi level are averaged over about 0.1 eV.", "A label such as Sc1 counts that element's sites, in the structure's order.", "The formation energy is relative to hcp Sc (ferromagnetic in r²SCAN, unlike the real metal; the moments lower that metal by about 40 meV per Sc atom), graphite and O₂ molecules."], "caution": "Some of these results are doubtful; see the notes after them.", "structure": {"cell": {"a": 5.407, "b": 5.612, "c": 9.73}, "sites": [["Sc", "4g", 0.227, 0.1622, 0], ["Sc", "8h", 0.2452, 0.6666, 0.1644], ["C", "4e", 0, 0, 0.1744], ["O", "2c", 0, 0.5, 0]], "relaxed_in": "r²SCAN", "before_relaxation": {"source": "a calculated one from the Alexandria database", "space_group": "Pnnm", "cell": {"a": 5.4, "b": 5.637, "c": 9.766}, "sites": [["Sc", "4g", 0.2265, 0.1633, 0], ["Sc", "8h", 0.2465, 0.6675, 0.164], ["C", "4e", 0, 0, 0.175], ["O", "2c", 0, 0.5, 0]]}}, "values": {"formation_energy_eV_per_atom": -1.06, "energy_above_hull_meV_per_atom": 87, "cohesive_energy_eV_per_atom": 5.75, "band_gap_eV": 0.0, "states_at_fermi_level_per_eV_per_atom": 0.53, "unenhanced_sommerfeld_coefficient_mJ_per_K2_per_mol_of_atoms": 1.24, "density_g_per_cm3": 3.48, "volume_Å3_per_atom": 16.4, "magnetic_order": "ferromagnetic", "kind_of_order_is_decided_in_this_method": false, "net_moment_μB_per_formula_unit": 2.15, "dimensions_of_bonding": 3, "is_polar": false, "nearest_neighbours_Å": {"Sc–O": 2.26, "Sc–C": 2.28}, "neighbours": {"Sc1": "1 O at 2.26 Å, 2 C at 2.28 Å and 12 Sc at 3.06 to 3.47 Å", "Sc2": "1 O at 2.28 Å, 2 C at 2.29 and 2.30 Å and 12 Sc at 3.16 to 3.41 Å", "C": "6 Sc (2 at 2.28, 2 at 2.29 and 2 at 2.30 Å) [CSc₆ octahedron, angles 84 to 93°]", "O": "6 Sc (2 at 2.26 and 4 at 2.28 Å) [OSc₆ octahedron]"}, "lowest_mixture_of_other_formulas": [{"formula": "Sc2CO", "space_group": "I4_1/amd", "share_of_atoms": 0.444, "formation_energy_eV_per_atom": -2.146, "structure_is_from": "our own calculations"}, {"formula": "Sc2C", "space_group": "R-3m", "share_of_atoms": 0.333, "formation_energy_eV_per_atom": -0.579, "structure_is_by_analogy": true}, {"formula": "Sc", "share_of_atoms": 0.222}], "energy_above_that_mixture_meV_per_atom": 87}, "notes_on_the_results": {"notes": ["Through its 2 C and 1 O, Sc1 shares edges with 3 Sc, and corners with 9 Sc (Sc–C/O–Sc 89 to 180°). Through its 2 C and 1 O, Sc2 shares an edge with 1 Sc, and corners with 13 Sc (Sc–O/C–Sc 89 to 180°).", "Another structure of this formula, one from Alexandria in space group C2/m, lies 57 meV per atom below the crystal. That structure has a formation energy of −1.118 eV per atom and 16.8 Å³ per atom, and is listed with 9 atoms in its primitive cell. On its own mesh of k-points, that structure's gap is zero in r²SCAN.", "The magnetic order is undecided, since the lowest states are too close to rank with confidence. DFT often gives a metal weak moments that the real one lacks, so this one's may not be real."]}, "run_times": {"relaxation_and_ground_state": ["The learned potential PET-MAD, first guess at the structure, which DFT may not use (18 atoms): 9 s on 4 vCPUs (AMD EPYC).", "r²SCAN single point, 2 runs (18 atoms): 15 s (150 k-points, light settings) and 40 s (36 k-points, spin-polarised) on 4 vCPUs (Intel Xeon).", "r²SCAN single point, 17 runs (spin-polarised): from 15 s to 95 s (both of those: 18 atoms, 150 k-points, light settings) on 16 vCPUs, summing to 11 min.", "r²SCAN relaxation, 7 runs (spin-polarised): from 55 s to 2.9 min (both of those: 36 atoms, 64 k-points, 5 steps) on 16 vCPUs, summing to 12 min.", "r²SCAN single point with band energies, 4 runs (18 atoms, 336 k-points, spin-polarised): from 51 s (bands at 15 k-points) to 96 s (bands at 69 k-points) on 16 vCPUs (Intel Xeon), summing to 5.2 min.", "Together these used 7.8 vCPU-hours."]}}